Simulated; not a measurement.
{"formula": "C14H17N3", "space_group": "P-1", "property": "orbital make-up of the electronic states", "method": {"name": "r²SCAN+rVV10, with Löwdin's projections of the states", "program": "our DFT code", "known_error": "In our tests on 61 crystals, our DFT code and VASP agreed within 0.05 eV on a centre and 1 point on a share nine times in ten, but another choice of orbitals often changes a share by 10 to 60% of itself, and typically moves a centre by 0.1 eV, or by 0.3 for an early metal's d and 0.7 for a metal's p."}, "notes": ["Our DFT code projects the states on free atoms' orbitals, made orthogonal by Löwdin's method, and our own script averages over energy, so counts and shares are approximate.", "A shell's centre is the mean energy of the middle 80% of its filled states, over all its element's atoms, and its marks are the means around their 10% and 90% points. Its count includes its share of the bonds, so a formally empty shell has one too.", "Energies are from the valence-band top, and states are counted down to −12 eV. A shell may have gaps between its marks, so its centre is a mean and needn't be a level. Weight in a distant band can pull a mark far out, and the centre too.", "The shares of the highest filled and the lowest empty state are means over any states that are degenerate with them. Those within 0.3 eV can differ, since a flatter band nearby can outweigh that state.", "The rest of the states lies in shells that aren't named, such as most elements' outer s, or in no orbital, as between the atoms.", "The remaining notes are on the crystal's structure and ground state.", "In a crystal of molecules, the gap in r²SCAN+rVV10 was typically 35 to 45% narrower than by G₀W₀ in our tests."], "caution": "Some of these results are doubtful; see the notes after them.", "structure": {"cell": {"a": 7.443, "b": 8.746, "c": 9.918, "alpha": 79.48, "beta": 84.41, "gamma": 80.1}, "sites": [["C", "2i", 0.0457, 0.2709, 0.4866], ["C", "2i", 0.0487, 0.86, 0.7238], ["C", "2i", 0.1024, 0.924, 0.8407], ["C", "2i", 0.1192, 0.7911, 0.4965], ["C", "2i", 0.1601, 0.2635, 0.37], ["C", "2i", 0.1616, 0.857, 0.6064], ["C", "2i", 0.1952, 0.3357, 0.03], ["C", "2i", 0.1961, 0.7301, 0.2622], ["C", "2i", 0.2355, 0.1906, 0.1397], ["C", "2i", 0.2378, 0.7903, 0.3747], ["C", "2i", 0.2831, 0.4648, 0.7897], ["C", "2i", 0.316, 0.3181, 0.899], ["C", "2i", 0.3372, 0.3243, 0.355], ["C", "2i", 0.396, 0.8605, 0.3595], ["H", "2i", 0.0089, 0.0295, 0.8608], ["H", "2i", 0.0881, 0.3221, 0.5675], ["H", "2i", 0.0519, 0.3534, 0.0067], ["H", "2i", 0.1059, 0.8375, 0.9355], ["H", "2i", 0.1404, 0.4892, 0.7636], ["H", "2i", 0.2156, 0.4403, 0.0687], ["H", "2i", 0.2376, 0.9568, 0.8142], ["H", "2i", 0.2207, 0.0846, 0.1014], ["H", "2i", 0.2839, 0.9101, 0.5999], ["H", "2i", 0.2893, 0.2163, 0.8586], ["H", "2i", 0.3128, 0.5679, 0.8263], ["H", "2i", 0.3475, 0.381, 0.4422], ["H", "2i", 0.3495, 0.4096, 0.2609], ["H", "2i", 0.3755, 0.174, 0.1692], ["H", "2i", 0.3694, 0.4517, 0.6955], ["H", "2i", 0.4513, 0.2274, 0.3537], ["H", "2i", 0.4603, 0.2936, 0.9221], ["N", "2i", 0.1132, 0.1977, 0.2655], ["N", "2i", 0.16, 0.6826, 0.1675], ["N", "2i", 0.4744, 0.0791, 0.6521]], "relaxed_in": "r²SCAN+rVV10", "starting_structure": "a measured one from the Crystallography Open Database"}, "values": {"filled_shells": {"C 2p": {"electrons_per_atom": 2.8, "centre_eV": -5.27, "lower_mark_eV": -9.4, "upper_mark_eV": -2.4}, "H 1s": {"electrons_per_atom": 0.7, "centre_eV": -5.51, "lower_mark_eV": -10.1, "upper_mark_eV": -2.9}, "N 2p": {"electrons_per_atom": 3.5, "centre_eV": -4.25, "lower_mark_eV": -8.9, "upper_mark_eV": -1.8}}, "shares_within_0.3_eV_of_the_valence_band_top_percent": {"C 2p": 57, "N 2p": 41, "H 1s": 1, "the rest": 1}, "shares_within_0.3_eV_of_the_conduction_band_bottom_percent": {"C 2p": 66, "N 2p": 24, "H 1s": 5, "the rest": 4}, "shares_of_the_highest_filled_state_percent": {"C 2p": 56, "N 2p": 41, "H 1s": 1, "the rest": 1}, "shares_of_the_lowest_empty_state_percent": {"C 2p": 66, "N 2p": 25, "H 1s": 5, "the rest": 4}}, "ground_state": {"method": "r²SCAN+rVV10", "program": "our DFT code", "energy_above_hull_meV_per_atom": 166, "magnetic_order": "none"}, "notes_on_the_results": {"notes": ["What a shell has below the lowest energy that is counted, as in the 2s bands of N, O and F, is left out, so its count can be short. That limit may run through a band here, so the marks and centres of H 1s may depend on it."]}, "run_times": {"this_property": ["Our DFT code, r²SCAN+rVV10 single point with density of states (68 atoms, 36 k-points, 336-point k-mesh for the density of states): 1.9 min on 16 vCPUs (AMD EPYC)."]}}